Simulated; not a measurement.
{"formula": "VRh4Zn3", "space_group": "Pmmm", "property": "magnetic ordering temperature, exchange couplings and magnons", "method": {"name": "r²SCAN linear response, with a classical Monte Carlo", "program": "The DFT code and UppASD 6.0.2"}, "notes": ["The spins are turned slightly, with all the electrons free to relax, and the energy is mapped on E = −Σ J e·e over pairs of unit vectors, so a positive J favours parallel spins.", "The Curie–Weiss temperature is much rougher than an ordering temperature, and can have the wrong sign where couplings compete.", "A coupling's neighbours are the number of such pairs that an atom of its first site has, on average."], "caution": "Some of these results are doubtful; see the notes after them.", "structure": {"cell": {"a": 3.07, "b": 4.206, "c": 8.289}, "sites": [["V", "1a", 0, 0, 0], ["Rh", "1f", 0.5, 0.5, 0], ["Rh", "1h", 0.5, 0.5, 0.5], ["Rh", "2s", 0.5, 0, 0.2369], ["Zn", "1c", 0, 0, 0.5], ["Zn", "2r", 0, 0.5, 0.2527]], "relaxed_in": "r²SCAN", "starting_structure": "a calculated one from the Alexandria database"}, "values": {"curie_temperature_K": 81, "mean_field_temperature_K": 99, "curie_weiss_temperature_K": 99, "model_keeps_the_order": true, "magnon_bandwidth_meV": 246, "spin_wave_stiffness_meV_Å2": 1150, "exchange_stiffness_pJ_per_m": 1.6, "mean_spins_with_what_they_induce_μB": {"V": 0.38}, "chief_couplings": [{"pair": "V–V", "distance_Å": 3.07, "neighbours": 2, "J_meV": -0.83}, {"pair": "V–V", "distance_Å": 5.21, "neighbours": 4, "J_meV": 4.58}, {"pair": "V–V", "distance_Å": 7.44, "neighbours": 4, "J_meV": 0.8}, {"pair": "V–V", "distance_Å": 8.41, "neighbours": 2, "J_meV": -0.9}, {"pair": "V–V", "distance_Å": 9.3, "neighbours": 4, "J_meV": 0.25}, {"pair": "V–V", "distance_Å": 10.41, "neighbours": 4, "J_meV": 0.41}, {"pair": "V–V", "distance_Å": 11.81, "neighbours": 4, "J_meV": 0.34}]}, "ground_state": {"method": "r²SCAN", "program": "dft", "energy_above_hull_meV_per_atom": 24, "magnetic_order": "ferromagnetic", "kind_of_order_is_decided_in_this_method": false}, "notes_on_the_results": {"notes": ["In this calculation it is a metal.", "All of one atom's couplings add up to: V +25.7 meV. The model fades them out between 12 and 24 Å, and each sum is of the faded ones, though the chief couplings are given whole.", "In the model this order is stable against every small turn, so no spiral, canting or other order lies lower.", "Moments this small change their size as they turn, which the model leaves out, so the temperatures may be wrong by a factor of two or more.", "The magnons are from linear spin-wave theory without anisotropy. Their stiffness is the geometric mean of three principal values that run from 810 to 1400 meV Å². The higher magnons would be broadened by the electrons' spin flips. The model holds these small moments at a fixed size, so its magnons may be far off.", "The response is on a k-mesh of 768 points, with a smearing of 0.1 eV.", "A metal's distant couplings converge slowly. In our test on 142 metals of up to 16 atoms, by the force theorem, a k-mesh 1.5 times as fine, with the couplings faded out by 36 Å, changed the mean-field temperature by a median 1%. It changed those stiffnesses and magnon speeds that we would give as values by a median 3%, and one in ten by over 14%, and it reversed the order's stability against small turns in 9 of the metals.", "The remaining notes are on the crystal's structure and ground state.", "Another structure of this formula, one built by analogy with a form of ScRh₄Zn₃, in space group R-3m, lies 22 meV per atom below the crystal.", "The magnetic order is undecided, since the lowest states are too close to rank with confidence. DFT often gives a metal weak moments that the real one lacks, so this one's may not be real."]}, "run_times": {"this_property": ["r²SCAN single point (8 atoms, 140 k-points, spin-polarised, light settings): 7 s on 4 vCPUs (AMD EPYC).", "r²SCAN single point with exchange couplings (8 atoms, 768 k-points, spin-polarised): 3.5 min on 8 vCPUs (Intel Xeon).", "UppASD, classical Heisenberg Monte Carlo temperature scan with the model's ground state and spin waves (1 spin and 264 couplings per cell, supercells of some thousands of spins): 3.9 min on 2 vCPUs (AMD EPYC).", "Together these used 36 vCPU-minutes."]}}